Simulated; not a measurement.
{"property": "how strain changes a hop's barrier", "host": "fcc Rh", "formula": "Rh", "defect": "In on a site of Rh paired with a vacancy of Rh", "symbol": "In_Rh–v_Rh", "method": "Plane-wave PAW DFT, in a supercell of 108 sites with 4×4×4 k-points, Methfessel–Paxton smearing of 0.2 eV and the defect's own symmetry, at 0 K and without vibrations, dispersion or spin–orbit coupling. The starts are the lowest form and the highest saddle of the lowest path for long-range travel that a search with elastic bands had found in r²SCAN, without strain and with an older build. That path keeps the vacancy within 3.9 Å of the guest. PBEsol relaxed the atoms to 0.005 eV/Å without strain, and to 0.01 at each strain of the series. The saddle, to twice those forces, came from a minimum-mode search on 2×2×2 k-points that tested its curvature and order once but not its ends, and was mostly followed by relaxations across that mode and our own Newton steps along it. r²SCAN and RPBE each moved the atoms again, without strain. Each method has its own lattice and elastic constants, and its cutoff's middle is 390 eV in PBEsol, 450 eV in r²SCAN and 390 eV in RPBE. Each relaxed cell was searched for lower electronic states of that symmetry. A strained one starts from the unstrained structure and magnetic order, so another form may come lower under strain. Dipoles come from the stress less the perfect supercell's, averaged over the defect's own symmetry.", "known_error": "This kind missed its check against measurements. The main methods missed five measured migration volumes, all small and four of them in metals, by 93% of their mean size on average, and one in its sign. PBEsol came within 15% on average of ten activation volumes of diffusion in Cu, Ag, Au and Al, but those are mostly the vacancy's formation. Five interstitials' anisotropies at rest in bcc metals came within 4% on average, though four were measured only as one range. No compound or saddle's anisotropy was checked. The k-mesh suits the barrier and the migration volume, in which its error mostly cancels, but is coarse for each state's own relaxation volume and dipole. ", "definitions": "Strain and stress are positive in tension. The conventional cell's a lies along x and its b in the plane of x and y, and tensors are listed as xx, yy, zz, yz, xz and xy. The elastic dipole is minus the formation energy's slope in the strain, with the atoms' chemical potentials fixed. The relaxation volume is that energy's slope in the pressure, where 1 Å³ is 6.24 meV/GPa. It's the crystal's change of volume at a fixed number of sites. An atom's listed neighbours are only its nearest, and may leave out bonds that are over about a tenth longer. So these volumes and the series leave out the new site that a vacancy's atom may take elsewhere, which its formation volume and enthalpy would include. The barrier is the saddle's energy over the lowest form's, which needn't lie beside it, and leaves out the defect's formation. The migration dipole is the saddle's less the mean over the lowest form's orientations, and a positive migration volume means that pressure raises the barrier. Under biaxial strain the crystal is a film on the named plane with a free face, and under uniaxial stress a bar along the named direction with free sides, both by linear elasticity. Slopes are for the printed orientation under each equivalent plane or direction. The series takes at each sign the one that lowers the energy most, as if the defect could turn, and does so for the form and the saddle separately, so it gives the easiest copy of this hop, which needn't be enough for long-range travel. The barrier's slopes hold only while a strain splits the lowest form's orientations by less than kT.", "notes": [], "host_crystal": {"space_group": "Fm-3m", "a_b_c_Å": {"PBEsol": [3.78, 3.78, 3.78], "r²SCAN": [3.8, 3.8, 3.8], "RPBE": [3.853, 3.853, 3.853]}, "volume_per_atom_Å3": {"PBEsol": 13.5, "r²SCAN": 13.72, "RPBE": 14.3}, "bulk_modulus_GPa": {"PBEsol": 296, "r²SCAN": 282, "RPBE": 239}, "elastic_constants_in_PBEsol_GPa": {"C11": 473, "C12": 208, "C44": 214}}, "lowest_form": {"structure_in_PBEsol": {"point_group_within_0.04_Å": "mm2", "in_words": "One In has 11 Rh at 2.67 to 2.85 Å, and lies 0.16 Å from a site of Rh, which in the perfect crystal has 12 neighbours at a mean 2.67 Å. A site of Rh, which in the perfect crystal has 12 neighbours at a mean 2.67 Å, is empty, with 1 In at 2.51 Å and 11 Rh at 2.63 to 2.71 Å from its middle.", "nearest_atoms_Å": ["In -0.89 -0.89 0.00", "Rh -0.97 2.74 0.00", "Rh 2.74 -0.97 0.00", "Rh 2.75 2.75 0.00", "Rh 0.89 2.76 1.87", "Rh 2.76 0.89 1.87", "Rh 0.89 2.76 -1.87", "Rh 2.76 0.89 -1.87", "Rh 0.93 -0.99 1.94", "Rh -0.99 0.93 1.94", "Rh 0.93 -0.99 -1.94", "Rh -0.99 0.93 -1.94", "Rh -2.91 0.93 0.00", "Rh 0.93 -2.91 0.00", "Rh -2.91 -1.00 1.91", "Rh -1.00 -2.91 1.91", "Rh -2.91 -1.00 -1.91", "Rh -1.00 -2.91 -1.91", "Rh -2.90 -2.90 0.00"]}, "Bader_charges_and_volumes_in_PBEsol": "In +0.72 e and 14.0 Å³", "elastic_dipole_eV": {"PBEsol": [0.1, 0.1, 2.8, 0.0, 0.0, -1.3], "r²SCAN": [0.0, 0.0, 2.7, 0.0, 0.0, -1.3], "RPBE": [0.8, 0.8, 3.4, 0.0, 0.0, -1.2]}, "relaxation_volume_Å3": {"PBEsol": 0.5, "r²SCAN": 0.5, "RPBE": 1.1}}, "saddle": {"structure_in_PBEsol": {"point_group_within_0.04_Å": "m", "in_words": "One In has 12 Rh at 2.67 to 2.90 Å, and lies on a site of Rh, which in the perfect crystal has 12 neighbours at a mean 2.67 Å. One Rh lies between the sites, with 4 Rh at 2.43 to 2.48 Å. A site of Rh, which in the perfect crystal has 12 neighbours at a mean 2.67 Å, is empty, with 1 In at 2.54 Å and 10 Rh at 2.57 to 2.81 Å from its middle. A site of Rh, which in the perfect crystal has 12 neighbours at a mean 2.67 Å, is empty, with 11 Rh at 2.58 to 2.80 Å from its middle.", "nearest_atoms_Å": ["In -2.06 -0.67 0.00", "Rh 0.69 0.28 0.00", "Rh 1.67 1.17 2.04", "Rh 1.67 1.17 -2.04", "Rh -0.24 -0.77 2.05", "Rh -0.24 -0.77 -2.05", "Rh 3.43 1.08 0.00", "Rh -0.17 -2.60 0.00", "Rh 1.58 2.94 0.00", "Rh -2.12 2.99 0.00", "Rh 3.49 -2.62 0.00", "Rh 3.50 -0.77 1.88", "Rh 3.50 -0.77 -1.88", "Rh -0.26 3.01 1.88", "Rh -0.26 3.01 -1.88", "Rh 1.64 -2.62 1.88", "Rh 1.64 -2.62 -1.88", "Rh -2.14 1.18 1.94", "Rh -2.14 1.18 -1.94", "Rh -4.06 1.17 0.00"]}, "Bader_charges_and_volumes_in_PBEsol": "In +0.72 e and 13.5 Å³; Rh +0.03 e and 16.3 Å³", "elastic_dipole_eV": {"PBEsol": [2.6, 0.1, 15.6, 0.0, 0.0, -1.9], "r²SCAN": [2.9, 0.5, 15.0, 0.0, 0.0, -2.1], "RPBE": [3.3, 1.1, 14.6, 0.0, 0.0, -1.8]}, "relaxation_volume_Å3": {"PBEsol": 3.3, "r²SCAN": 3.5, "RPBE": 4.2}}, "hop": {"largest_moves_between_its_ends": "Rh by (-1.8, 1.9, 0.0) Å", "barrier_eV": {"PBEsol": 2.13, "r²SCAN": 1.98, "RPBE": 1.84}, "migration_dipole_eV": {"PBEsol": [1.7, -0.9, 14.6, 0.0, 0.0, -1.9], "r²SCAN": [1.9, -0.4, 14.1, 0.0, 0.0, -2.1], "RPBE": [1.6, -0.6, 12.9, 0.0, 0.0, -1.8]}, "migration_volume_Å3": {"PBEsol": 2.8, "r²SCAN": 2.9, "RPBE": 3.1}, "slopes_of_the_barrier": {"meV_per_%_of_biaxial_strain": {"(1 1 1), (1 1 -1)": {"PBEsol": -94, "r²SCAN": -97, "RPBE": -87}, "(1 -1 -1), (1 -1 1)": {"PBEsol": -56, "r²SCAN": -54, "RPBE": -51}}, "meV_per_%_of_strain_under_uniaxial_stress": {"[1 0 0]": {"PBEsol": 25, "r²SCAN": 22, "RPBE": 20}, "[0 1 0]": {"PBEsol": 59, "r²SCAN": 54, "RPBE": 50}, "[0 0 1]": {"PBEsol": -144, "r²SCAN": -136, "RPBE": -126}}}, "classical_rates_with_an_assumed_prefactor_of_1e13_per_s": {"at_400_°C": {"log10_of_hops_per_s": {"PBEsol": -2.9, "r²SCAN": -1.8, "RPBE": -0.7}, "factor_at_1_GPa_of_pressure": {"PBEsol": 0.74, "r²SCAN": 0.73, "RPBE": 0.72}, "range_of_the_methods_in_decades": 2.2}}}, "agreement_of_the_methods": "Each of the defect's volumes and slopes has 3 methods. Of the 8 that aren't close to zero, they agree on every sign, and their range is a median 14% of the largest size.", "series_in_PBEsol": {"hydrostatic_pressure": {"volume_change_%": [-1.5, 0.0, 1.5], "pressure_GPa": [4.63, 0.0, -4.26], "lowest_form": {"mean_distance_from_In_to_its_11_nearest_Rh_Å": [2.719, 2.735, 2.752], "mean_distance_from_an_empty_site_of_Rh_to_its_neighbours_Å": [2.632, 2.649, 2.667]}, "saddle": {"mean_distance_from_In_to_its_12_nearest_Rh_Å": [2.739, 2.755, 2.772], "mean_distance_from_an_empty_site_of_Rh_to_its_neighbours_less_any_that_has_left_its_site_Å": [2.676, 2.692, 2.708]}, "barrier_eV": [2.204, 2.126, 2.05]}, "biaxial_strain_on_(1 1 1)_unless_another_is_named": {"strain_%": [-2.0, -1.0, 0.0, 1.0, 2.0], "stress_GPa": [-14.8, -6.96, 0.0, 6.14, 11.53], "volume_change_per_unit_strain": 1.47, "lowest_form": {"plane": ["(1 -1 -1)", "(1 -1 -1)", null, "(1 1 1)", "(1 1 1)"], "mean_distance_from_In_to_its_11_nearest_Rh_Å": [2.708, 2.721, 2.735, 2.754, 2.776], "mean_distance_from_an_empty_site_of_Rh_to_its_neighbours_Å": [2.617, 2.633, 2.649, 2.667, 2.686]}, "saddle": {"plane": ["(1 -1 -1)", "(1 -1 -1)", null, "(1 1 1)", "(1 1 1)"], "mean_distance_from_In_to_its_12_nearest_Rh_Å": [2.725, 2.74, 2.755, 2.772, 2.791], "mean_distance_from_an_empty_site_of_Rh_to_its_neighbours_less_any_that_has_left_its_site_Å": [2.66, 2.676, 2.692, 2.708, 2.723]}, "barrier_eV": [2.206, 2.182, 2.126, 2.04, 1.941]}, "uniaxial_stress_along_[1 0 0]_unless_another_is_named": {"strain_%": [-1.0, 0.0, 1.0], "stress_GPa": [-3.49, 0.0, 3.43], "volume_change_per_unit_strain": 0.39, "lowest_form": {"direction": ["[1 0 0]", null, "[0 0 1]"], "mean_distance_from_In_to_its_11_nearest_Rh_Å": [2.733, 2.735, 2.743], "mean_distance_from_an_empty_site_of_Rh_to_its_neighbours_Å": [2.644, 2.649, 2.653]}, "saddle": {"direction": ["[0 1 0]", null, "[0 0 1]"], "mean_distance_from_In_to_its_12_nearest_Rh_Å": [2.752, 2.755, 2.76], "mean_distance_from_an_empty_site_of_Rh_to_its_neighbours_less_any_that_has_left_its_site_Å": [2.688, 2.692, 2.697]}, "barrier_eV": [2.074, 2.126, 2.007]}}, "run_times": ["PBEsol relaxation and search for lower states of the perfect supercell, in the DFT code (108 atoms): 56 s on 32 vCPUs (AMD EPYC).", "PBEsol relaxation and search for lower states, in the DFT code (107 atoms): 308 s on 32 vCPUs (AMD EPYC).", "PBEsol relaxations and searches for lower states under strain of the perfect supercell, in the DFT code, 6 runs (108 atoms): 118 to 421 s each on 32 vCPUs (AMD EPYC).", "PBEsol relaxations and searches for lower states under strain, in the DFT code, 3 runs (107 atoms): 555 to 1,081 s each on 32 vCPUs (AMD EPYC, Intel Xeon).", "PBEsol saddle search, in the DFT code (107 atoms): 481 s on 32 vCPUs (Intel Xeon).", "PBEsol saddle search and search for lower states, in the DFT code (107 atoms): 363 s on 32 vCPUs (Intel Xeon).", "PBEsol saddle searches and searches for lower states under strain, in the DFT code, 3 runs (107 atoms): 942 to 2,529 s each on 32 vCPUs (AMD EPYC, Intel Xeon).", "PBEsol saddle searches and searches for lower states under strain, in the DFT code, in which at least one calculation stopped for want of memory (107 atoms): 1,857 s on 32 vCPUs (Intel Xeon).", "r²SCAN relaxation and search for lower states of the perfect supercell, in the DFT code (108 atoms): 114 s on 32 vCPUs (AMD EPYC).", "r²SCAN relaxation and search for lower states, in the DFT code (107 atoms): 475 s on 32 vCPUs (AMD EPYC).", "r²SCAN saddle search and search for lower states, in the DFT code (107 atoms): 708 s on 32 vCPUs (AMD EPYC).", "RPBE relaxation and search for lower states of the perfect supercell, in the DFT code (108 atoms): 70 s on 32 vCPUs (AMD EPYC).", "RPBE relaxation and search for lower states, in the DFT code (107 atoms): 221 s on 32 vCPUs (AMD EPYC).", "RPBE saddle search and search for lower states, in the DFT code (107 atoms): 434 s on 32 vCPUs (AMD EPYC)."]}